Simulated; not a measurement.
{"material": "amorphous SiO₂/largely crystalline HfO₂ with an oxide layer of 75% Zr and 25% Mg", "family": "dipole layers between amorphous silica and largely crystalline hafnia", "design": {"dopant": "Mg", "codopant": "Zr", "share": 75}, "added_cations_1e14_per_cm2": {"Mg": 1.81, "Zr": 5.44}, "method": "Learned potentials made this structure. NEP89 quenched the two films, and PET-MAD relaxed them, and then, with every mass set to 25 u, melted the middle of the stack at 5000 K, held it at 3200 K for 4.5 ps, cooled it to 1400 K in 9 ps and then to 100 K, and relaxed it. r²SCAN at 500 eV (PAW, Γ point, dipole correction) then relaxed it for up to 12 steps, towards 0.12 eV/Å. Atoms tagged 0 stayed where the potentials put them, and those tagged 2 moved as one body. The undoped stacks' and crystalline oxides' values were calculated beforehand in the DFT code, with the same PAW files. A threshold shift is the vacuum step of a blank, which is the same stack with a layer of HfO₂, less this stack's.", "check_against_measurements": "This method missed its check: for six elements, differences between mean shifts were 0.32 V off, where 0.25 was allowed and predicting no change gives 0.44. That supports a large change's direction, and not its size. The other quantities are unchecked. No measured shift was compared for Zr.", "limits": "There is no silicon channel, gate metal or fixed charge, and the layer was put at the interface by hand. The potentials have no explicit long-range electrostatics. PET-MAD's energies favour large dipoles more than r²SCAN's do, so it probably exaggerates differences between layers. The slab's free faces can set its gap. The melt's height is fixed by an assumed volume for each oxide, which the added thickness mostly repeats.", "note": "This is one small glass. Its step scatters from glass to glass by 0.6 to 1.2 V, depending on the layer, so only the mean of many is a prediction. A state's shares are as the DFT code divides it among the atoms, and another division would give other shares.", "zero_of_the_shifts": "The blank only adds HfO₂ to HfO₂, which should shift nothing, yet its vacuum step lies 0.26 ± 0.05 V from that of the stack with no layer, for an unknown cause. So the zero of these shifts is unsure by about that much, and those from the blank were mostly more negative than the measured ones. This layer's mean shift is negative from the blank and positive from the stack with no layer, so the calculation doesn't show which way it moves a threshold.", "threshold_shift_of_all_cells_V": {"mean": -0.092, "standard_error": 0.061, "cells": 128, "mean_from_the_stack_with_no_layer": 0.173}, "r2SCAN": {"vacuum_step_hafnia_less_silica_eV": -1.778, "slab_gap_eV": 4.024, "highest_filled_state_shares": {"O": 0.95, "Si": 0.03, "Hf": 0.0, "Zr": 0.02, "Mg": 0.0}, "lowest_empty_state_shares": {"O": 0.36, "Si": 0.01, "Hf": 0.09, "Zr": 0.54, "Mg": 0.01}, "threshold_shift_V": 0.675, "largest_force_left_eV_per_angstrom": 0.069, "dopants": {"Mg": {"effective_coordination_number": 5.2, "oxygen_bond_angstrom": 2.106, "share_of_its_oxygens_on_Si": 0.45, "share_of_its_oxygens_on_Hf": 0.55}, "Zr": {"effective_coordination_number": 5.07, "oxygen_bond_angstrom": 2.072, "share_of_its_oxygens_on_Si": 0.25, "share_of_its_oxygens_on_Hf": 0.67}}, "Si_O_Si_bridges": 43, "oxygens_on_one_Si": 11, "O_O_bonds": 0}, "structure_from_the_learned_potentials": {"cell_angstrom": [10.5, 10.5, 29.0], "elements": "O Si O Si O O Si Si O Si O Si O O O O Si O O O O Si Si O O O Si O O O O O Si O O O O Si O O O O Si O O Si Si Si O O O Si O O Si O O O O O O Si Si O O O O O Si Si Si Si O O O O O Hf O Hf O Hf O O O O Hf O O O Hf O O O Hf Hf O O O O O Hf O O O Hf O O O O O Hf Hf Hf Hf Hf Hf O O Hf O O O O Hf Hf O Hf O O Hf O Hf O O O O Hf Hf Hf O O O O Zr Mg O O Zr O O O O Zr Zr O O Zr O O O O Zr O O Mg", "tags": "1100011110000011101010000110011010101000100101000000110010011111111111001212111211112212122112111112212212221221121221222122121222221111221212111111111111111111111111", "positions_angstrom": [[0.663, 6.555, 14.66], [6.348, 3.742, 10.958], [5.775, 4.204, 5.757], [0.482, 7.724, 6.4], [7.397, 4.171, 7.767], [2.572, 3.762, 10.2], [7.462, 10.433, 11.96], [1.52, 7.187, 15.898], [7.036, 5.106, 10.423], [7.151, 4.893, 6.32], [1.87, 5.605, 8.636], [2.647, 4.184, 8.646], [4.549, 8.046, 6.658], [10.038, 4.964, 7.632], [8.839, 0.83, 12.079], [5.593, 7.052, 11.271], [6.462, 6.539, 10.004], [0.224, 9.252, 5.856], [7.685, 7.576, 9.769], [6.677, 8.81, 7.771], [6.261, 0.867, 12.524], [1.114, 0.074, 6.308], [10.056, 5.0, 6.0], [2.691, 8.866, 8.561], [0.391, 0.531, 7.677], [4.771, 3.923, 11.123], [3.194, 4.201, 11.665], [0.072, 7.45, 7.976], [1.223, 1.496, 5.527], [10.274, 5.693, 10.169], [1.184, 9.243, 10.997], [8.544, 4.627, 5.496], [2.596, 8.917, 10.149], [0.797, 4.043, 5.52], [2.533, 10.416, 13.295], [3.434, 2.932, 5.811], [7.122, 10.0, 10.412], [5.918, 7.465, 7.289], [4.088, 4.281, 7.91], [10.306, 6.548, 5.518], [3.657, 5.652, 12.559], [8.363, 1.619, 7.862], [0.286, 5.98, 8.656], [9.905, 3.309, 11.46], [2.669, 10.062, 6.362], [6.468, 2.205, 13.444], [9.507, 0.617, 8.484], [7.537, 9.067, 9.117], [5.611, 6.534, 8.581], [2.092, 7.518, 6.348], [8.942, 9.605, 8.589], [4.738, 3.371, 6.714], [0.996, 1.286, 11.955], [9.984, 1.274, 9.848], [7.131, 2.637, 8.251], [1.788, 3.089, 7.774], [9.48, 5.517, 12.716], [5.706, 2.26, 7.484], [6.842, 6.506, 6.352], [7.195, 5.677, 14.438], [3.25, 10.334, 10.743], [10.002, 1.715, 11.367], [4.15, 7.114, 11.978], [4.113, 8.179, 13.181], [6.846, 2.624, 9.856], [3.157, 7.543, 10.763], [7.553, 9.246, 13.092], [5.564, 10.194, 15.54], [1.964, 10.483, 11.772], [10.428, 4.867, 11.579], [1.808, 2.898, 6.136], [3.081, 8.616, 6.996], [1.84, 2.622, 18.862], [2.121, 9.027, 23.5], [9.003, 0.498, 19.766], [5.621, 9.025, 23.496], [4.024, 2.9, 17.688], [0.566, 6.602, 19.337], [6.539, 1.012, 17.548], [3.872, 2.627, 23.062], [0.414, 10.202, 17.828], [3.606, 1.63, 19.343], [9.774, 2.346, 17.729], [2.963, 3.135, 12.874], [3.874, 4.097, 21.671], [7.373, 4.096, 21.68], [3.787, 9.427, 14.684], [2.13, 6.584, 23.444], [7.386, 8.651, 17.734], [0.371, 4.1, 21.684], [7.37, 2.623, 23.067], [8.685, 10.283, 15.986], [5.704, 0.07, 19.854], [9.12, 6.583, 23.452], [3.875, 6.891, 19.35], [0.361, 1.187, 19.188], [5.94, 3.818, 16.426], [0.528, 5.016, 17.933], [2.262, 5.423, 19.799], [2.125, 3.775, 23.492], [7.375, 1.37, 21.48], [5.537, 9.48, 18.132], [3.879, 6.625, 21.486], [0.363, 1.374, 21.486], [9.344, 7.905, 19.155], [5.624, 5.214, 21.968], [0.369, 9.345, 21.686], [7.374, 6.623, 21.489], [7.323, 5.767, 17.668], [3.87, 9.345, 21.679], [9.119, 3.774, 23.5], [9.179, 5.841, 14.601], [9.124, 4.318, 17.906], [3.872, 7.876, 23.073], [5.686, 4.08, 18.474], [0.371, 7.878, 23.08], [9.121, 5.215, 21.976], [2.102, 0.222, 19.84], [5.622, 1.331, 23.432], [7.371, 7.875, 23.076], [3.87, 1.37, 21.48], [2.054, 7.916, 19.44], [7.373, 9.342, 21.682], [5.622, 6.581, 23.446], [9.441, 8.849, 17.326], [0.37, 2.627, 23.07], [5.404, 2.606, 19.773], [5.622, 10.459, 21.963], [0.373, 6.626, 21.494], [9.119, 9.026, 23.504], [2.12, 10.462, 21.969], [5.618, 3.773, 23.493], [7.455, 7.0, 19.366], [2.164, 3.543, 15.533], [3.293, 0.87, 15.452], [3.929, 0.328, 17.879], [2.119, 1.335, 23.437], [9.119, 10.462, 21.97], [7.203, 1.458, 19.407], [2.124, 5.216, 21.97], [3.977, 8.276, 17.832], [9.117, 1.332, 23.443], [9.119, 5.441, 19.736], [5.708, 7.976, 19.583], [5.077, 1.737, 16.199], [2.316, 9.408, 18.123], [7.603, 1.99, 14.598], [5.645, 7.72, 15.457], [2.428, 4.284, 17.412], [0.209, 1.678, 14.647], [1.44, 4.892, 12.165], [2.273, 8.61, 15.642], [2.594, 5.997, 16.067], [7.236, 8.987, 15.035], [9.176, 1.78, 15.753], [7.609, 3.33, 18.797], [5.768, 5.508, 19.892], [6.101, 5.826, 15.952], [9.192, 4.244, 15.865], [6.938, 3.364, 12.424], [0.552, 7.51, 17.192], [5.12, 2.395, 14.294], [2.142, 1.933, 14.209], [4.2, 5.449, 17.888], [8.742, 7.651, 15.617], [2.146, 5.153, 14.092]]}, "structure_after_r2SCAN": {"cell_angstrom": [10.5, 10.5, 29.0], "elements": "O Si O Si O O Si Si O Si O Si O O O O Si O O O O Si Si O O O Si O O O O O Si O O O O Si O O O O Si O O Si Si Si O O O Si O O Si O O O O O O Si Si O O O O O Si Si Si Si O O O O O Hf O Hf O Hf O O O O Hf O O O Hf O O O Hf Hf O O O O O Hf O O O Hf O O O O O Hf Hf Hf Hf Hf Hf O O Hf O O O O Hf Hf O Hf O O Hf O Hf O O O O Hf Hf Hf O O O O Zr Mg O O Zr O O O O Zr Zr O O Zr O O O O Zr O O Mg", "tags": "1100011110000011101010000110011010101000100101000000110010011111111111001212111211112212122112111112212212221221121221222122121222221111221212111111111111111111111111", "positions_angstrom": [[0.727, 6.567, 14.555], [6.361, 3.777, 10.914], [5.775, 4.204, 5.757], [0.482, 7.724, 6.4], [7.397, 4.171, 7.767], [2.588, 3.735, 10.183], [7.474, 10.479, 11.903], [1.619, 7.239, 15.74], [7.079, 5.118, 10.377], [7.151, 4.893, 6.32], [1.87, 5.605, 8.636], [2.647, 4.184, 8.646], [4.549, 8.046, 6.658], [10.038, 4.964, 7.632], [8.847, 0.875, 12.056], [5.639, 7.052, 11.266], [6.486, 6.547, 9.987], [0.224, 9.252, 5.856], [7.706, 7.585, 9.764], [6.677, 8.81, 7.771], [6.259, 0.913, 12.432], [1.114, 0.074, 6.308], [10.056, 5.0, 6.0], [2.691, 8.866, 8.561], [0.391, 0.531, 7.677], [4.787, 3.989, 11.08], [3.205, 4.242, 11.624], [0.072, 7.45, 7.976], [1.223, 1.496, 5.527], [10.248, 5.711, 10.146], [1.225, 9.242, 11.016], [8.544, 4.627, 5.496], [2.62, 8.928, 10.143], [0.797, 4.043, 5.52], [2.619, 10.471, 13.241], [3.434, 2.932, 5.811], [7.11, 10.03, 10.373], [5.918, 7.465, 7.289], [4.088, 4.281, 7.91], [10.306, 6.548, 5.518], [3.688, 5.683, 12.54], [8.363, 1.619, 7.862], [0.286, 5.98, 8.656], [9.944, 3.327, 11.44], [2.669, 10.062, 6.362], [6.453, 2.245, 13.357], [9.507, 0.617, 8.484], [7.537, 9.067, 9.117], [5.611, 6.534, 8.581], [2.092, 7.518, 6.348], [8.942, 9.605, 8.589], [4.738, 3.371, 6.714], [1.02, 1.293, 11.92], [9.995, 1.277, 9.838], [7.131, 2.637, 8.251], [1.788, 3.089, 7.774], [9.489, 5.551, 12.644], [5.706, 2.26, 7.484], [6.842, 6.506, 6.352], [7.227, 5.93, 14.358], [3.274, 10.357, 10.695], [10.03, 1.735, 11.347], [4.194, 7.136, 11.958], [4.193, 8.208, 13.15], [6.847, 2.627, 9.851], [3.205, 7.561, 10.745], [7.57, 9.277, 13.003], [5.693, 10.292, 15.42], [2.004, 10.51, 11.739], [10.449, 4.886, 11.537], [1.808, 2.898, 6.136], [3.081, 8.616, 6.996], [1.973, 2.717, 18.686], [2.285, 9.116, 23.286], [9.172, 0.559, 19.564], [5.785, 9.114, 23.282], [4.167, 3.032, 17.556], [0.697, 6.701, 19.126], [6.735, 1.117, 17.356], [4.036, 2.716, 22.848], [0.586, 10.306, 17.618], [3.761, 1.742, 19.168], [9.881, 2.434, 17.571], [2.954, 3.187, 12.831], [4.038, 4.186, 21.458], [7.537, 4.185, 21.466], [3.896, 9.498, 14.619], [2.294, 6.673, 23.231], [7.547, 8.75, 17.555], [0.535, 4.189, 21.47], [7.535, 2.712, 22.853], [8.796, 10.36, 15.829], [5.9, 0.144, 19.649], [9.285, 6.672, 23.238], [4.031, 6.998, 19.138], [0.514, 1.274, 18.983], [6.087, 3.867, 16.258], [0.644, 5.094, 17.744], [2.451, 5.496, 19.526], [2.289, 3.865, 23.278], [7.539, 1.46, 21.267], [5.693, 9.571, 17.92], [4.044, 6.714, 21.272], [0.528, 1.463, 21.272], [9.496, 7.999, 18.976], [5.788, 5.303, 21.754], [0.533, 9.434, 21.473], [7.538, 6.712, 21.276], [7.416, 5.862, 17.469], [4.034, 9.434, 21.466], [9.283, 3.863, 23.286], [9.213, 5.935, 14.499], [9.246, 4.408, 17.72], [4.037, 7.965, 22.859], [5.856, 4.162, 18.312], [0.535, 7.968, 22.866], [9.285, 5.304, 21.762], [2.265, 0.314, 19.63], [5.786, 1.42, 23.218], [7.535, 7.964, 22.862], [4.034, 1.459, 21.267], [2.196, 7.996, 19.265], [7.537, 9.432, 21.468], [5.787, 6.67, 23.232], [9.599, 8.953, 17.148], [0.534, 2.716, 22.856], [5.579, 2.68, 19.6], [5.786, 10.548, 21.749], [0.537, 6.715, 21.281], [9.283, 9.115, 23.29], [2.284, 10.551, 21.755], [5.783, 3.862, 23.279], [7.601, 7.098, 19.152], [2.234, 3.589, 15.474], [3.372, 0.911, 15.396], [4.134, 0.469, 17.713], [2.284, 1.424, 23.223], [9.284, 10.552, 21.756], [7.379, 1.541, 19.204], [2.288, 5.305, 21.756], [4.083, 8.42, 17.652], [9.281, 1.421, 23.229], [9.258, 5.54, 19.535], [5.849, 8.066, 19.362], [5.204, 1.818, 16.072], [2.455, 9.519, 17.961], [7.545, 2.013, 14.542], [5.709, 7.852, 15.477], [2.569, 4.393, 17.306], [0.24, 1.778, 14.55], [1.468, 4.957, 12.088], [2.334, 8.672, 15.486], [2.725, 6.074, 15.903], [7.34, 9.02, 14.946], [9.187, 1.853, 15.632], [7.758, 3.43, 18.638], [5.904, 5.607, 19.699], [6.039, 5.899, 15.83], [9.23, 4.307, 15.698], [6.955, 3.423, 12.383], [0.684, 7.575, 17.051], [5.081, 2.451, 14.162], [2.198, 1.965, 14.171], [4.421, 5.59, 17.641], [8.932, 7.779, 15.48], [2.187, 5.16, 14.014]]}, "run_times": ["melt and quench of 2 cells with the learned potential PET-MAD, 64 runs (166 atoms): 2,265 to 5,915 s each on 4 vCPUs (AMD EPYC, Intel Xeon).", "r²SCAN relaxation, 128 runs (166 atoms): 116 to 1,186 s each on 16 vCPUs (AMD EPYC, Intel Xeon).", "HSE06 single point, 4 runs (166 atoms): 663 to 795 s each on 16 vCPUs (AMD EPYC, Intel Xeon)."]}